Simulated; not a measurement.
{"formula": "FrGaSeS", "space_group": "P-1", "property": "refractive index and optical absorption", "method": {"name": "r²SCAN+rVV10 by independent particles, moved to HSE06's gap, without excitons, local fields, phonons or spin–orbit coupling", "program": "dft", "known_error": "In our tests on 54 crystals with direct gaps over 1.2 eV, it missed the refractive index measured below the gap by 3% on average, while Abbe numbers were about a quarter too high, and absorption near the edge was often only half the measured."}, "notes": ["The onsets share the error of HSE06's gap. In our tests on 150 semiconductors to which it gave 1 to 4 eV, HSE06 missed the measured gap by 0.3 eV on average, and was up to about 1 eV too narrow in ionic ones.", "The remaining notes are on the crystal's structure and ground state.", "Nearly all the compounds of Fr from which the hull is built are copies of like elements' compounds, so a missing competing phase is likelier than usual.", "The gap in r²SCAN+rVV10 is typically 20 to 30% too narrow, by our tests."], "caution": "Some of these results are doubtful; see the notes after them.", "structure": {"cell": {"a": 6.047, "b": 7.338, "c": 7.382, "alpha": 118.55, "beta": 105.81, "gamma": 98.01}, "sites": [["Fr", "2i", 0.2294, 0.1638, 0.371], ["Ga", "2i", 0.2447, 0.5011, 0.9971], ["Se", "2i", 0.4329, 0.2216, 0.9502], ["S", "2i", 0.1176, 0.6095, 0.2873]], "relaxed_in": "r²SCAN+rVV10", "starting_structure": "a guess, made by putting other elements into another crystal's structure, with its cell estimated from like compounds, by learned potentials and a fit to DFT's volumes"}, "values": {"refractive_index_at_long_wavelengths": 2.09, "electronic_permittivity": 4.37, "refractive_index_at_589_nm": 2.17, "refractive_index_at_589_nm_by_polarisation": {"nearly perpendicular to the ab plane": 2.09, "at 8° from b": 2.18, "along a": 2.25}, "birefringence_at_long_wavelengths": 0.143, "birefringence_at_589_nm": 0.162, "abbe_number": 18, "onset_of_direct_absorption_at_1_per_μm_eV": 3.71, "onset_above_band_gap_eV": 0.1, "onset_of_direct_absorption_at_10_per_μm_eV": 4.28, "direct_absorption_at_589_nm_per_μm": 0, "efficiency_of_an_ideal_solar_cell_0.5_μm_thick_by_direct_absorption_percent": 0.6}, "ground_state": {"method": "r²SCAN+rVV10", "program": "dft", "energy_above_hull_meV_per_atom": 0, "magnetic_order": "none"}, "notes_on_the_results": {"notes": ["Every transition is moved up by 0.46 eV, which makes the least direct gap 3.60 eV, as in HSE06. That is also its band gap.", "The transition across r²SCAN+rVV10's least direct gap, at Γ, is allowed: its Kane energy 2|p|²/m is 3.09 eV, as a mean over polarisations. That is summed over the 2 transitions within about 0.03 eV of the lowest.", "Some polarisation reaches 1 per μm at 3.62 eV, and at 4.07 eV all of them do, a spread of 0.45 eV. The first polarisation lies at 5° from b and the last at 10° from a, 85° apart.", "Up to 11 eV, the mean ε₂, smoothed by 0.1 eV, has a peak of 8.3 at 6.1 eV.", "Spin–orbit coupling, which is left out, narrows the least direct gap by 0.06 eV, and may move the onsets by as much."]}, "run_times": {"this_property": ["HSE06 single point with band energies (8 atoms, 3×3×3 k-mesh, bands at 11 k-points): 36 s on 16 vCPUs (Intel Xeon).", "r²SCAN+rVV10 single point with independent-particle optics, 2 runs (8 atoms, 80 k-points): 67 s (1 k-point for the optics, 19 empty bands) and 16 min (46 empty bands, k·p interpolation between the k-points) on 4 vCPUs (Intel Xeon).", "Together these used 79 vCPU-minutes."]}}